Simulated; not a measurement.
{"formula": "Tl2Ag2TeS4", "space_group": "C2/m", "property": "Bader charges", "method": {"name": "r²SCAN, with Bader's analysis of the density", "program": "our DFT code", "known_error": "In our tests on over 100 crystals, our DFT code's and VASP's mean charges of an element differed by 0.01 e in the median, and by about 0.3 e at most, in perchlorates, where our DFT code's match a calculation with all the electrons."}, "notes": ["Sites are numbered by element in the order of the structure's list, and are given only where an element's atoms differ by 0.05 e or more.", "A Bader charge is not an oxidation state: in a salt it's usually smaller, and in an alloy it also counts how the atoms share the space.", "Our own script averages the atoms' charges, and gives any maximum of the density on a bond between two like atoms of a non-metal or metalloid to those atoms.", "The values leave out spin–orbit coupling.", "The remaining notes are on the crystal's structure and ground state.", "r²SCAN puts Cu's and Ag's filled d levels too high, so such a compound's gap is typically 0.6 to 1.1 eV too narrow, and can close."], "values": {"mean_charges_e": {"Tl": 0.61, "Ag": 0.35, "Te": 1.2, "S": -0.78}, "charges_of_unlike_sites_e": {"S1": -0.81, "S2": -0.76}, "mean_basin_volumes_Å3": {"Tl": 29.2, "Ag": 18.1, "Te": 20.3, "S": 25.3}}, "structure": {"cell": {"a": 15.36, "b": 4.037, "c": 7.594, "beta": 113.26}, "sites": [["Tl", "4i", 0.1431, 0, 0.5647], ["Ag", "4i", 0.3175, 0, 0.0356], ["Te", "2a", 0, 0, 0], ["S", "4i", 0.1916, 0, 0.1985], ["S", "4i", 0.495, 0, 0.2365]], "relaxed_in": "r²SCAN", "starting_structure": "a calculated one from the Alexandria database"}, "ground_state": {"method": "r²SCAN", "program": "our DFT code", "energy_above_hull_meV_per_atom": 69, "magnetic_order": "none"}, "run_times": {"this_property": ["Our DFT code, r²SCAN single point with Bader charges (9 atoms, 200 k-points): 13 s on 4 vCPUs (AMD EPYC)."]}}